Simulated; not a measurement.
{"formula": "Co4PdIn5", "space_group": "P4/mmm", "property": "electric field gradients and quadrupole couplings", "method": {"name": "r²SCAN", "program": "our DFT code", "known_error": "In our tests on 74 crystals, none a known magnet or with a U, 83 quadrupole couplings lay typically 10% from the measured ones, but small ones can be far off, and in four salts with nearly degenerate d orbitals Fe's Mössbauer splittings were mostly 1.6 to 3 times too large."}, "notes": ["The gradients are for atoms at rest. Vzz is the tensor's principal value of largest size. A coupling is the size of eQVzz/h, for the isotope's tabulated quadrupole moment Q (Stone, IAEA, INDC(NDS)-0833, 2021). A site's number counts its element's sites in the structure's order.", "Spin–orbit coupling is left out, which can move the gradients at and beside In. In our tests it moved some heavy elements' by next to nothing, and Bi's in Bi₂Se₃ by over half.", "The gradient at Pd is what is left of large parts that cancel. In our repeats of gradients over 0.3 × 10²¹ V/m² that passed our other checks, our DFT code's and VASP's sizes differed by over a quarter at 3 of 36 sites of Pd and 12 of 55 of Pt.", "The gradients are those of the magnetic state, whose order, uneven filling of the orbitals or slight distortion can give a site a gradient or an asymmetry that the structure's symmetry forbids. Where it makes a site's atoms differ, the largest is given. An NQR line leaves out the hyperfine field of that order, which would split it.", "The remaining notes are on the crystal's structure and ground state.", "r²SCAN puts the magnetic metals Cr, Fe and Co too low in energy beside many of their compounds, so one that has been made can seem unstable, most of all where that element is among its competing phases.", "r²SCAN can give a metal moments that are too large, or that the real one lacks, and can choose the wrong order."], "caution": "Some of these results are doubtful; see the notes after them.", "values": {"sites": {"Pd": {"Vzz_1e21_V_per_m2": -1.15, "asymmetry": 0.77, "isotope": "105Pd", "quadrupole_coupling_size_MHz": 18.4, "highest_NQR_line_MHz": 5.05}, "Co1": {"Vzz_1e21_V_per_m2": 1.46, "asymmetry": 0.39, "isotope": "59Co", "quadrupole_coupling_size_MHz": 14.9, "highest_NQR_line_MHz": 3.13}, "Co2": {"Vzz_1e21_V_per_m2": -0.89, "asymmetry": 0.7, "isotope": "59Co", "quadrupole_coupling_size_MHz": 8.99, "highest_NQR_line_MHz": 1.82}, "In1": {"Vzz_1e21_V_per_m2": -1.27, "asymmetry": 0.06, "Vzz_axis": "at right angles to c", "isotope": "115In", "quadrupole_coupling_size_MHz": 23.7, "highest_NQR_line_MHz": 3.95}, "In2": {"Vzz_1e21_V_per_m2": -0.77, "asymmetry": 0.39, "Vzz_axis": "at right angles to c", "isotope": "115In", "quadrupole_coupling_size_MHz": 14.3, "highest_NQR_line_MHz": 2.36}, "In3": {"Vzz_1e21_V_per_m2": 0.91, "asymmetry": 0.13, "Vzz_axis": "at right angles to c", "isotope": "115In", "quadrupole_coupling_size_MHz": 16.9, "highest_NQR_line_MHz": 2.81}}}, "structure": {"cell": {"a": 3.145, "c": 15.904}, "sites": [["Pd", "1a", 0, 0, 0], ["Co", "2g", 0, 0, 0.2055], ["Co", "2g", 0, 0, 0.4029], ["In", "1d", 0.5, 0.5, 0.5], ["In", "2h", 0.5, 0.5, 0.1089], ["In", "2h", 0.5, 0.5, 0.3045]], "relaxed_in": "r²SCAN", "starting_structure": "a guess, made by putting other elements into a known structure and scaling its cell"}, "ground_state": {"method": "r²SCAN", "program": "our DFT code", "energy_above_hull_meV_per_atom": 187, "magnetic_order": "antiferromagnetic"}, "notes_on_the_results": {"notes": ["At In3, a coarser mesh of k-points changes the gradient by 7%.", "By Löwdin's projections, In1's p orbital along the axis of Vzz holds 0.83 electrons, and the two across it 0.81 each on average; In2's p orbital along the axis of Vzz holds 0.79 electrons, and the two across it 0.77 each on average; In3's p orbital along the axis of Vzz holds 0.80 electrons, and the two across it 0.81 each on average. These counts move charge from anions to cations, so they compare only between sites with like neighbours, and to about 0.03 electron. In our tests an imbalance of under 0.2 electron followed the gradient poorly.", "At Pd, Co1 and Co2, a coarser mesh of k-points may change the gradient by up to a quarter, or by 0.04 × 10²¹ V/m² where it is small.", "The remaining notes are on the crystal's structure and ground state.", "In its magnetic order, a distortion strains the crystal by up to 1.5%, which is averaged out in the structure that is given."]}, "run_times": {"this_property": ["Our DFT code, r²SCAN single point with electric field gradients, 2 runs (20 atoms, spin-polarised): 82 s (288 k-points) and 1.7 min (560 k-points) on 16 vCPUs (AMD EPYC).", "Our DFT code, r²SCAN single point (20 atoms, 288 k-points, spin-polarised): 68 s on 16 vCPUs (AMD EPYC).", "Together these used 68 vCPU-minutes."]}}